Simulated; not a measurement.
{"formula": "Y2CuAs", "space_group": "Amm2", "property": "a calculation that gave no result", "of": {"calculation": "magnetocrystalline anisotropy", "settings": {"functional": "r2SCAN", "self-consistent": false}}, "method": {"name": "magnetocrystalline anisotropy, for the crystal as relaxed in r²SCAN", "program": "dft"}, "notes": ["The remaining notes are on the crystal's structure and ground state.", "r²SCAN can give a metal moments that are too large, or that the real one lacks, and can choose the wrong order."], "caution": "The crystal's structure or ground state is in some doubt; see the notes after the results.", "structure": {"cell": {"a": 4.051, "b": 4.029, "c": 10.791}, "sites": [["Y", "2a", 0, 0, 0], ["Y", "2b", 0.5, 0, 0.2863], ["Cu", "2a", 0, 0, 0.7197], ["As", "2b", 0.5, 0, 0.57]], "relaxed_in": "r²SCAN", "starting_structure": "a calculated one from the Alexandria database"}, "ground_state": {"method": "r²SCAN", "program": "dft", "energy_above_hull_meV_per_atom": 94, "magnetic_order": "ferromagnetic", "kind_of_order_is_decided_in_this_method": false}, "notes_on_the_results": {"notes": ["The anisotropy is not settled, since the spins' response to spin–orbit coupling could not be solved.", "The remaining notes are on the crystal's structure and ground state.", "The magnetic order is undecided, since the lowest states are too close to rank with confidence."]}, "run_times": {"this_calculation": ["r²SCAN single point with force-theorem magnetic anisotropy, stopped by an error (4 atoms, 540 k-points, spin-polarised): 28 s on 16 vCPUs (AMD EPYC)."]}}